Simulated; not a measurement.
{"formula": "La3PSe2", "space_group": "C2/c", "property": "electric field gradients and quadrupole couplings", "method": {"name": "r²SCAN+rVV10", "program": "dft", "known_error": "In our tests on 74 crystals, 83 quadrupole couplings of various elements lay typically 10% from the measured ones, and within 25% four times in five, though small ones can be far off."}, "notes": ["The gradients are for atoms at rest. Vzz is the tensor's principal value of largest size. A coupling is the size of eQVzz/h, for the isotope's tabulated quadrupole moment Q (Stone, IAEA, INDC(NDS)-0833, 2021). A site's number counts its element's sites in the structure's order."], "caution": "Some of these results are doubtful; see the notes after them.", "values": {"sites": {"La1": {"Vzz_1e21_V_per_m2": -7.53, "asymmetry": 0.03, "Vzz_axis": "towards a neighbouring P", "isotope": "139La", "quadrupole_coupling_size_MHz": 37.5, "highest_NQR_line_MHz": 8.04}, "La2": {"Vzz_1e21_V_per_m2": 3.44, "asymmetry": 0.24, "Vzz_axis": "towards a neighbouring Se", "isotope": "139La", "quadrupole_coupling_size_MHz": 17.1, "highest_NQR_line_MHz": 3.65}, "P": {"Vzz_1e21_V_per_m2": -0.63, "asymmetry": 0.07}, "Se1": {"Vzz_1e21_V_per_m2": -1.1, "asymmetry": 0.39}, "Se2": {"Vzz_1e21_V_per_m2": 2.23, "asymmetry": 0.13}}}, "structure": {"cell": {"a": 7.451, "b": 12.861, "c": 7.419, "beta": 109.53}, "sites": [["La", "4c", 0.25, 0.25, 0], ["La", "8f", 0.2351, 0.0786, 0.4998], ["P", "4e", 0, 0.9145, 0.25], ["Se", "4e", 0, 0.2527, 0.25], ["Se", "4e", 0, 0.5831, 0.25]], "relaxed_in": "r²SCAN+rVV10", "starting_structure": "a calculated one from the Alexandria database"}, "ground_state": {"method": "r²SCAN+rVV10", "program": "dft", "energy_above_hull_meV_per_atom": 6, "magnetic_order": "none"}, "notes_on_the_results": {"notes": ["At P, Se1 and Se2, a coarser mesh of k-points may change the gradient by up to a quarter, or by 0.04 × 10²¹ V/m² where it is small.", "The remaining notes are on the crystal's structure and ground state.", "The crystal lies 6 meV per atom above another structure of this formula, one built by analogy with a form of La₃PTe₂, in space group C2/m."]}, "run_times": {"this_property": ["r²SCAN+rVV10 single point with electric field gradients, 2 runs (12 atoms): 15 s (288 k-points) and 36 s (576 k-points) on 16 vCPUs."]}}